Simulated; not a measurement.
{"formula": "Ca2AlRuO6", "space_group": "P4/mmm", "property": "effective masses", "method": {"name": "r²SCAN without spin–orbit coupling or phonons, as the bare bands' conductivity masses, averaged over each edge's carriers at 300 K", "program": "The DFT code and BoltzTraP2 26.3.1", "known_error": "We have no test on magnets, whose masses depend strongly on the functional."}, "notes": ["A carrier's mass is the harmonic mean over directions.", "The distance to the next band is the least at one k-point, among the states within 0.1 eV of the edge.", "The moments are held in their order, which a real crystal may have lost at 300 K. Another order, even of nearly the same energy, can halve or double a heavy mass.", "The remaining notes are on the crystal's structure and ground state.", "r²SCAN can choose the wrong magnetic order, or give one to a crystal that really has none."], "caution": "Some of these results are doubtful; see the notes after them.", "structure": {"cell": {"a": 5.359, "c": 3.788}, "sites": [["Ca", "2e", 0, 0.5, 0.5], ["Al", "1a", 0, 0, 0], ["Ru", "1c", 0.5, 0.5, 0], ["O", "1b", 0, 0, 0.5], ["O", "1d", 0.5, 0.5, 0.5], ["O", "4j", 0.2479, 0.2479, 0]], "relaxed_in": "r²SCAN", "starting_structure": "a calculated one from the Alexandria database"}, "values": {"electron_mass_mₑ": 1.9, "electron_masses_by_direction_mₑ": {"in the ab plane": 3.4, "along c": 0.97}, "electron_density_of_states_mass_mₑ": 7.7, "effective_density_of_conduction_states_at_300_K_per_cm3": 5.4e+20, "distance_to_the_next_conduction_band_of_its_spin_eV": 0.0, "hole_mass_mₑ": 1.3, "hole_masses_by_direction_mₑ": {"in the ab plane": 1.6, "along c": 0.89}, "hole_density_of_states_mass_mₑ": 6.9, "effective_density_of_valence_states_at_300_K_per_cm3": 4.6e+20, "distance_to_the_next_valence_band_of_its_spin_eV": 0.0}, "ground_state": {"method": "r²SCAN", "program": "dft", "energy_above_hull_meV_per_atom": 60, "magnetic_order": "antiferromagnetic"}, "notes_on_the_results": {"notes": ["The gap of these bands, 1.14 eV, is well under HSE06's, 2.30, so their edges may be other states than the real ones, or have other shapes.", "The magnetic cell is twice as large as the crystal's primitive cell. That folds the bands, so the next band can be the same one, brought from another wavevector.", "The remaining notes are on the crystal's structure and ground state.", "Without a U, the gap in r²SCAN of a compound with moments on an open d shell can be several times too narrow.", "The ground state leaves out spin–orbit coupling, which is strong on Ru, and can change or remove the moments, and with them the order and any gap."]}, "run_times": {"this_property": ["r²SCAN single point with band energies, 7 runs (20 atoms, 192 k-points, spin-polarised): from 7 s (bands at 1 k-point) to 55 s (bands at 320 k-points) on 16 vCPUs (AMD EPYC), summing to 3.2 min.", "BoltzTraP2, band interpolation and Boltzmann transport (20 atoms, 14 bands, 543 irreducible k-points): 21 s on 4 vCPUs (AMD EPYC).", "Together these used 52 vCPU-minutes."]}}